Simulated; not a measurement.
{"formula": "NbP2S6", "space_group": "P1", "property": "refractive index and optical absorption", "method": {"name": "r²SCAN+rVV10 by independent particles, moved to HSE06's gap, without excitons, local fields, phonons or spin–orbit coupling", "program": "dft", "known_error": "We have no test on magnets, and in our tests on 54 other crystals with direct gaps over 1.2 eV, it missed the refractive index measured below the gap by 3% on average."}, "notes": ["The onsets share the error of HSE06's gap. In our one test on a magnet of a 4d or 5d metal HSE06's gap was about 2 eV wider than the measured one, and in 44 magnetic insulators of 3d metals it missed by 0.7 eV on average.", "Coordinates of k are in the reciprocal axes of the conventional cell.", "The remaining notes are on the crystal's structure and ground state.", "Without a U, the gap in r²SCAN+rVV10 of a compound with moments on an open d shell can be several times too narrow.", "r²SCAN+rVV10 can choose the wrong magnetic order, or give one to a crystal that really has none."], "caution": "Some of these results are doubtful; see the notes after them.", "values": {"refractive_index_at_long_wavelengths": 2.79, "electronic_permittivity": 7.78, "refractive_index_at_589_nm": 2.87, "refractive_index_at_589_nm_by_polarisation": {"at 43° from c": 2.61, "at 33° from b": 2.96, "at 17° from a": 3.03}, "birefringence_at_long_wavelengths": 0.344, "birefringence_at_589_nm": 0.415, "abbe_number": null, "onset_of_direct_absorption_at_1_per_μm_eV": 1.34, "onset_above_band_gap_eV": 0.02, "onset_of_direct_absorption_at_10_per_μm_eV": 1.55, "direct_absorption_at_589_nm_per_μm": 0.14, "efficiency_of_an_ideal_solar_cell_0.5_μm_thick_by_direct_absorption_percent": 27.2}, "structure": {"cell": {"a": 5.988, "b": 6.06, "c": 7.207, "alpha": 65.69, "beta": 65.79, "gamma": 60.43}, "sites": [["Nb", "1a", 0, 0, 0], ["P", "1a", 0.6274, 0.5848, 0.1709], ["P", "1a", 0.7315, 0.6981, 0.8272], ["S", "1a", 0.0767, 0.3885, 0.7439], ["S", "1a", 0.2592, 0.868, 0.252], ["S", "1a", 0.4226, 0.7434, 0.7506], ["S", "1a", 0.6164, 0.2216, 0.2549], ["S", "1a", 0.7933, 0.033, 0.7456], ["S", "1a", 0.9172, 0.5774, 0.2479]], "relaxed_in": "r²SCAN+rVV10", "starting_structure": "a calculated one from the Alexandria database"}, "ground_state": {"method": "r²SCAN+rVV10", "program": "dft", "energy_above_hull_meV_per_atom": 39, "magnetic_order": "ferromagnetic", "kind_of_order_is_decided_in_this_method": false}, "notes_on_the_results": {"notes": ["Every transition is moved up by 0.78 eV, which makes the least direct gap 1.32 eV, as in HSE06. That is also its band gap, to within 0.02 eV.", "The transition across r²SCAN+rVV10's least direct gap, at a point near k = (0.62, 0.22, 0.18), is weak: its Kane energy 2|p|²/m is 0.08 eV, as a mean over polarisations. The first transition at that point whose mean Kane energy is 1 eV or more lies 1.58 eV higher.", "The polarisations' onsets lie close together: their spread, from where one reaches 1 per μm to where all do, is 0.06 eV.", "Up to 8 eV, the mean ε₂, smoothed by 0.1 eV, has peaks of 3.2 at 1.6 eV, 7.0 at 3.6 eV and 9.2 at 6.1 eV.", "Light of 589 nm lies above the direct gap, so the index there is the real part of a complex one, which we haven't tested and which can change fast with the wavelength. The mean index rises by 0.6460 from 656 to 486 nm, for an Abbe number of 2.9, which doesn't count, since the crystal absorbs at or near those wavelengths.", "Sunlight (AM1.5G) offers 35.5 mA/cm² above the band gap of 1.31 eV, of which a film 500 nm thick on a mirror, with no reflection at its front, absorbs 29.2. With only the radiative loss of a perfect absorber with that gap, a film's efficiency would be 27.2%. That is as uncertain as the absorption near the edge.", "The shift exceeds the gap that it corrects, so the strength of the absorption near the edge is uncertain. Where that absorption is strong, the index is uncertain too, even at long wavelengths. In a magnet one shift for all transitions is crude, and those within an ion's own shell, which colour many such crystals, are missing. Local fields would lower the index and the absorption most for light polarised perpendicular to its layers. In our tests on four layered semiconductors, that index less the one within the layers was 0.2 to 0.6 too high, so a large birefringence may be half the real one, and a small one many times too small or of the wrong sign.", "HSE06 can hold up moments and open a false gap in a compound of a 4d or 5d metal that is really a metal, as many ruthenates and molybdates are.", "The remaining notes are on the crystal's structure and ground state.", "The crystal's relaxation began in space group R3 with 9 atoms in the primitive cell, and didn't keep that symmetry.", "The magnetic order is undecided, since the lowest states are too close to rank with confidence."]}, "run_times": {"this_property": ["HSE06 single point with band energies (9 atoms, 48 k-points, bands at 11 k-points, spin-polarised): 36 s on 16 vCPUs (AMD EPYC).", "r²SCAN+rVV10 single point with independent-particle optics (9 atoms, 210 k-points, 73 bands, k·p interpolation between the k-points, spin-polarised): 44 s on 16 vCPUs (AMD EPYC).", "r²SCAN+rVV10 single point with independent-particle optics (9 atoms, 210 k-points, 1 k-point for the optics, 19 empty bands, spin-polarised): 58 s on 16 vCPUs (AMD EPYC).", "Together these used 37 vCPU-minutes."]}}